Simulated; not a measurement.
{"formula": "Ti5WGa4", "space_group": "P4/mmm", "property": "plasma frequency and Fermi velocity", "method": {"name": "r²SCAN", "program": "The DFT code and BoltzTraP2 26.3.1", "known_error": "In our tests on 28 metals, its plasma frequencies missed the measured ones by 13% in the median and were mostly too high, most of all in the magnets Fe and FeSn, at 1.7 and 2.6 times the measured."}, "notes": ["BoltzTraP2 interpolated the bands from 330 irreducible k-points. The sums over the Fermi surface are at 300 K, without spin–orbit coupling. The plasma frequency is Drude's, unscreened. All electrons are taken to have one mean free path λ, which isn't calculated. Correlations that make electrons heavier are left out.", "These are the figures of the magnetic order that is given, and can change much with that order.", "The remaining notes are on the crystal's structure and ground state.", "r²SCAN can give a metal moments that are too large, or that the real one lacks, and can choose the wrong order."], "structure": {"cell": {"a": 3.303, "c": 14.402}, "sites": [["Ti", "1a", 0, 0, 0], ["Ti", "2g", 0, 0, 0.1954], ["Ti", "2g", 0, 0, 0.3984], ["W", "1d", 0.5, 0.5, 0.5], ["Ga", "2h", 0.5, 0.5, 0.0976], ["Ga", "2h", 0.5, 0.5, 0.2998]], "relaxed_in": "r²SCAN", "starting_structure": "a calculated one from the Alexandria database"}, "values": {"plasma_frequency_eV": 2.42, "rms_fermi_velocity_1e5_m_per_s": 3.08, "resistivity_times_mean_free_path_1e-16_ohm_m2": 29.1, "lowest_plasma_frequency_eV": 1.37, "highest_plasma_frequency_eV": 2.79, "resistivity_times_mean_free_path_along_best_axis_1e-16_ohm_m2": 22.4, "resistivity_times_mean_free_path_along_worst_axis_1e-16_ohm_m2": 72.9, "spin_polarisation_of_current_percent": -16}, "ground_state": {"method": "r²SCAN", "program": "dft", "energy_above_hull_meV_per_atom": 74, "magnetic_order": "ferrimagnetic"}, "notes_on_the_results": {"notes": ["The plasma frequency is 2.79 eV in the ab plane and 1.37 along c, with a root mean square of 2.42.", "The resistivity times λ is 22.4 × 10⁻¹⁶ Ω m² in the ab plane and 72.9 along c, with a harmonic mean of 29.1.", "The mean plasma frequency is 1.56 eV for the majority spin and 1.84 eV for the minority spin, which add in squares. In these sums the two spins have 0.15 and 0.22 states per eV and atom, with root-mean-square velocities of 3.09 and 3.08 × 10⁵ m/s. With one relaxation time, the current's spin polarisation is 16%, in favour of the minority spin."]}, "run_times": {"this_property": ["r²SCAN single point with band energies, 5 runs (10 atoms, 576 k-points, spin-polarised): from 21 s (bands at 63 k-points) to 52 s (bands at 320 k-points) on 16 vCPUs (Intel Xeon), summing to 2.9 min.", "BoltzTraP2, band interpolation and Boltzmann transport, 3 runs (10 atoms, 19 bands): from 6 s (144 irreducible k-points) to 7 s (63 irreducible k-points) on 4 vCPUs (AMD EPYC), summing to 19 s.", "Together these used 48 vCPU-minutes."]}}